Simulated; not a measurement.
{"title": "On NiCl₂(10-14) with one added NiCl₂ unit, one Ni atom takes 1 NMe₃", "sort": "ligand addition", "process": "A model of a step in thermal atomic layer etching. Materials and reagents are varied systematically, so this pair needn't be a known or workable etch.", "surface": "NiCl₂(10-14) with one added NiCl₂ unit. The reacting atom is the added Ni. As prepared it has 4 Cl as neighbours, of which 1 Cl is terminal. But the starting surface here is a rebuilt form that a search found, 0.07 eV below the prepared one in r²SCAN+rVV10, in which the Ni atom has moved 2.9 Å and has 4 Cl as neighbours.", "notation": "Each energy is that of its equation's right side less the left, so it's negative where energy is released. What isn't in square brackets is a gas. NMe₃ is trimethylamine.", "series": [{"series": "On chlorides, heavier halides and chlorinated surfaces, a metal atom takes 1 NMe₃", "what_changes": "the surface", "here": "NiCl₂(10-14) with one added NiCl₂ unit"}, {"series": "On NiCl₂(10-14) with one added NiCl₂ unit, one Ni atom takes 1 of a neutral base", "what_changes": "the ligand", "here": "NMe₃"}, {"series": "On NiCl₂(10-14) with one added NiCl₂ unit, one Ni atom takes one NMe₃ after another", "what_changes": "their number", "here": 1}], "method": {"slab": "The slab was cut from the crystal, at r²SCAN+rVV10's lattice, as a stoichiometric and nonpolar one whose ending the learned potential PET-MAD chose. Both its sides were relaxed in r²SCAN+rVV10 before its lowest atoms were held. One formula unit was then put on top, in the lowest place that the potential found, as a model of a rough surface. Its ions start in high spin, all parallel. The searches for lower electronic states keep that order, and no Hubbard U is used. For this record DFT relaxed all but the 18 held atoms of the slab's 75 (Ni₂₅Cl₅₀), in a periodic cell of 12.48 by 12.48 Å at 112° (1.44 nm²) that is 30 Å high.", "dft": "Plane-wave PAW DFT in our DFT code, with a cutoff of 570 eV (around which the plane waves fade out), the Γ point alone, Gaussian smearing of 0.02 eV and a dipole correction. Each gas is one molecule in a box, at the same cutoff. Structures were converged on r²SCAN+rVV10's own forces, to 0.03 eV/Å unless a doubt says otherwise, by our optimiser, in which a learned potential only chooses the next point. Each energy is then a single point with a search for lower electronic states, magnetic ones included. The values in HSE06-D3(BJ), rev-vdW-DF2, RPBE and ωB97M-V are such single points on r²SCAN+rVV10's structures, and not those methods' own minima or saddles. RPBE has no dispersion term, so can put a state that dispersion binds, as it does a large adsorbed molecule, far too high.", "search": "Each changed surface was searched with the potential PET-MAD-S 1.6, learned from r²SCAN without spin, with D3(BJ) added, in 336 to 480 relaxations from random starts, short hot dynamics, ligands placed anew and hops of anions. That potential was shown Mg in place of Ni, and Zn for the reacting atom. The lowest forms were then annealed and ranked again by a second learned potential, for further starts. Only forms in which every ligand is whole and bonded to the reacting atom, and no other metal atom has moved by over 1.6 Å, were counted. Those counts include a deeper search, from new starts and with more moves of anions, for the surface without its Ni atom and 2 Cl. The vacancy was also searched without the limit on moves, which gained 0.1 eV at most. More starts were then made from these states' forms and their relatives' (with other ligands, or more or fewer, on this slab or a like one), and most were first relaxed and ranked with a second learned potential. Such a start led DFT to the given form of [the starting surface]. This record's counts and times leave out that ranking, and the starts that weren't kept. Molecules' shapes and spins were searched with the learned potential OrbMol-v2. DFT relaxed the lowest one or few of each, and its own lowest is given. A lower form may exist.", "crystal": "The bulk crystal is NiCl₂ in the space group R-3m, relaxed in r²SCAN+rVV10, with a 7×7×7 mesh of k-points. It starts as a ferromagnet, and its largest moment in μB ends at 1.7 in HSE06-D3(BJ), 1.5 in RPBE, 1.4 in rev-vdW-DF2, 1.6 in r²SCAN+rVV10 and 1.7 in ωB97M-V."}, "known_errors": ["This sort of step hasn't been checked against measurements on surfaces.", "A search with twice the effort and another seed led DFT to a form of one of the changed surfaces over 0.1 eV lower in 11 of 46 repeated cases (by up to 1.33 eV). Those repeats were made without any deeper search. On halides, slabs with 1.5 to 2.1 times the atoms changed 12 cases' energies by 0.076 eV on average (2.1% of their mean size), and by at most 0.22. VASP, on the same structures and where it found the same total moments, changed 26 cases' energies by 0.035 eV on average (1.3% of their mean size), and by at most 0.18. A finer k-mesh changed 24 cases' energies by 0.007 eV on average (0.2% of their mean size), and by at most 0.08.", "With two or more ligands on the atom, one search alone can miss a far lower form. ", "Molecules and crystals passed our check of the changes between like cases, against measured or tabulated enthalpies, which include the vibrations that these energies lack. r²SCAN+rVV10's mean errors, with their shares of the enthalpies' mean size, were 0.17 eV (5%) for 19 sublimations of halides, 0.10 eV (9%) for 13 gaseous dimers and adducts, 0.31 eV (33%) for 9 gas reactions that each exchange two to four F for Cl (half of it from InF₃ alone) and 0.33 eV (35%) for 4 reactions that form gaseous acetylacetonates. In the first two groups its values mostly lie above the enthalpies. On r²SCAN+rVV10's structures the four shares were 4, 8, 50 and 52% in HSE06-D3(BJ); 11, 10, 39 and 46% in rev-vdW-DF2; 43, 42, 41 and 53% in RPBE; 4, 5, 35 and 24% in ωB97M-V.", "Energies are electronic ones, extrapolated to no smearing, with no zero-point, thermal or entropy terms and no spin–orbit coupling. They hold for this slab and coverage, and the slab's size wasn't varied for this case.", "These are differences between minima. No barrier was calculated, nor any decomposition of the ligands, and each gas is the one written molecule, though some would condense or form larger ones."], "values": [{"quantity": "energy to take up the last ligand", "definition": "[the starting surface] + NMe₃ → [the surface with 1 NMe₃ on its Ni atom]", "eV": {"r²SCAN+rVV10": -2.02, "HSE06-D3(BJ)": -1.93, "rev-vdW-DF2": -1.85, "RPBE": -0.98, "ωB97M-V": -2.06}, "agreement": "The 4 methods with dispersion agree on the sign, and span 0.21 eV, or 10% of r²SCAN+rVV10's value. RPBE, without dispersion, has the same sign as r²SCAN+rVV10."}, {"quantity": "energy for the atom to leave with its ligands", "definition": "[the surface with 1 NMe₃ on its Ni atom] → [the surface without its Ni atom and 2 Cl] + NiCl₂(NMe₃)", "eV": {"r²SCAN+rVV10": 2.07, "HSE06-D3(BJ)": 1.98, "rev-vdW-DF2": 1.7, "RPBE": 0.34, "ωB97M-V": 2.1}, "agreement": "The 4 methods with dispersion agree on the sign, and span 0.40 eV, or 19% of r²SCAN+rVV10's value. RPBE, without dispersion, has the same sign as r²SCAN+rVV10."}, {"quantity": "energy for the atom to leave as its plain halide", "definition": "[the starting surface] → [the surface without its Ni atom and 2 Cl] + NiCl₂", "eV": {"r²SCAN+rVV10": 1.54, "HSE06-D3(BJ)": 1.44, "rev-vdW-DF2": 1.03, "ωB97M-V": 1.49}}, {"quantity": "energy of the whole removal from this site", "definition": "[the starting surface] + NMe₃ → [the surface without its Ni atom and 2 Cl] + NiCl₂(NMe₃)", "eV": {"r²SCAN+rVV10": 0.06, "HSE06-D3(BJ)": 0.05, "rev-vdW-DF2": -0.15, "ωB97M-V": 0.04}}, {"quantity": "energy of the whole removal from the bulk crystal", "definition": "[one Ni atom's share of the bulk crystal] + NMe₃ → NiCl₂(NMe₃)", "eV": {"r²SCAN+rVV10": 1.13, "HSE06-D3(BJ)": 1.17, "rev-vdW-DF2": 0.85, "RPBE": 0.12, "ωB97M-V": 1.17}, "agreement": "The 4 methods with dispersion agree on the sign, and span 0.32 eV, or 28% of r²SCAN+rVV10's value. RPBE, without dispersion, has the same sign as r²SCAN+rVV10."}], "notes": ["With 1 NMe₃, the Ni atom has moved 5.9 Å from its place in the rebuilt surface.", "In rev-vdW-DF2 a slab has next to no gap where r²SCAN+rVV10 gives it one, so those values are less sure.", "HSE06-D3(BJ)'s values are less sure, since the program warned of the surface with 1 NMe₃ on its Ni atom (dispersion reference change).", "RPBE's values are less sure, since the program warned of the starting surface (lower energy magnetic state)."], "states": {"about": "All of these are r²SCAN+rVV10's, unless a key names another method. An atom's number is its place in the cell, and a bonded neighbour is any atom within about 1.3 times the sum of the covalent radii. Atoms' moments are Hirshfeld's. A slab's gap and edges are those of the whole thin slab at its k-points, surface states and underside included, so they aren't the material's own. Where a molecule has no bound empty level, its LUMO is a state of its box. The dipole is the whole cell's, and is positive where its positive end is on top. Numbers differ from state to state. Positions are those of the reacting atom, its ligands and their bonded neighbours, or of the atoms around a vacancy, with the vacuum along +z.", "each": [{"state": "the starting surface", "formula": "Ni₂₅Cl₅₀", "other_starts_relaxed_by_dft_lie_higher_by_eV": [0.07], "bonded_neighbours_Å": {"Ni73": "Cl74 2.17, Cl75 2.17, Cl66 2.31, Cl57 2.39"}, "bonds_that_tie_it_to_the_surface_Å": {"Ni73": [2.17, 2.17, 2.31, 2.39]}, "bader_charges_e": {"Ni73": 1.08}, "moments_muB": {"cell": 50.0, "Ni73": 1.66, "sizes on the other Ni": "1.59 to 1.62"}, "gap_eV": {"r²SCAN+rVV10": 1.29, "HSE06-D3(BJ)": 3.14}, "band_edges_from_the_vacuum_eV": {"r²SCAN+rVV10": {"highest_filled": -6.88, "lowest_empty": -5.59}, "HSE06-D3(BJ)": {"highest_filled": -7.68, "lowest_empty": -4.53}}, "dipole_e_Å": -0.1, "positions_Å": "Cl57 4.58 16.04 13.82; Cl66 2.78 13.38 14.08; Ni73 3.72 14.78 15.66; Cl74 5.49 13.60 16.13; Cl75 1.97 15.98 16.12"}, {"state": "the surface with 1 NMe₃ on its Ni atom", "formula": "Ni₂₅C₃H₉NCl₅₀", "other_starts_relaxed_by_dft_lie_higher_by_eV": [0.0, 0.0, 0.31], "bonded_neighbours_Å": {"Ni73": "N76 2.00, Cl75 2.21, Cl66 2.21, Cl63 2.30"}, "bonds_that_tie_it_to_the_surface_Å": {"Ni73": [2.21, 2.21, 2.3]}, "ligands'_bonds_to_metal_atoms_Å": ["NMe₃: N76–Ni73 2.00"], "rise_from_its_starting_place_Å": 0.35, "bader_charges_e": {"Ni73": 1.09, "N76": -1.05, "sum over the ligands": 0.2}, "moments_muB": {"cell": 50.0, "Ni73": 1.62, "sizes on the other Ni": "1.59 to 1.62"}, "gap_eV": {"r²SCAN+rVV10": 1.66, "HSE06-D3(BJ)": 3.49}, "band_edges_from_the_vacuum_eV": {"r²SCAN+rVV10": {"highest_filled": -5.77, "lowest_empty": -4.12}, "HSE06-D3(BJ)": {"highest_filled": -6.59, "lowest_empty": -3.1}}, "dipole_e_Å": 0.78, "positions_Å": "Cl63 -1.20 7.48 13.83; Cl66 -1.93 9.97 16.11; Ni73 -0.80 8.08 16.02; Cl75 1.39 7.73 16.11; N76 -1.79 6.62 16.95; C77 -3.22 6.67 16.57; C78 -1.64 6.87 18.39; C79 -1.22 5.31 16.59; H80 -3.63 7.64 16.83; H81 -3.77 5.88 17.10; H82 -3.32 6.51 15.50; H83 -2.17 6.10 18.97; H84 -0.58 6.84 18.65; H85 -2.06 7.84 18.64; H86 -1.31 5.16 15.51; H87 -0.16 5.29 16.86; H88 -1.75 4.51 17.12"}, {"state": "NMe₃", "formula": "C₃H₉N", "bader_charges_e": {"N1": -1.03}}, {"state": "the surface without its Ni atom and 2 Cl", "formula": "Ni₂₄Cl₄₈", "other_starts_relaxed_by_dft_lie_higher_by_eV": [0.0], "bonded_neighbours_Å": {"Cl57": "Ni16 2.41, Ni22 2.41, Ni23 2.41", "Cl65": "Ni22 2.30, Ni23 2.30", "Ni22": "Cl64 2.30, Cl65 2.30, Cl46 2.32, Cl55 2.41, Cl57 2.41", "Ni23": "Cl60 2.30, Cl65 2.30, Cl48 2.32, Cl72 2.41, Cl57 2.41", "Cl72": "Ni19 2.41, Ni23 2.41, Ni24 2.41", "Ni24": "Cl60 2.30, Cl61 2.30, Cl58 2.32, Cl72 2.41, Cl59 2.41", "Ni19": "Cl53 2.38, Cl50 2.39, Cl51 2.39, Cl58 2.39, Cl48 2.39, Cl72 2.41"}, "moments_muB": {"cell": 48.0, "sizes on the other Ni": "1.59 to 1.62"}, "gap_eV": {"r²SCAN+rVV10": 1.77, "HSE06-D3(BJ)": 3.66}, "dipole_e_Å": -0.01, "positions_Å": "Ni19 12.09 2.51 11.15; Ni22 6.80 3.92 13.48; Ni23 9.66 1.99 13.48; Ni24 12.52 0.06 13.48; Cl57 9.17 4.35 13.55; Cl65 7.41 1.73 13.86; Cl72 12.03 2.42 13.55"}, {"state": "NiCl₂(NMe₃)", "formula": "NiC₃H₉NCl₂", "other_starts_relaxed_by_dft_lie_higher_by_eV": [0.2], "bonded_neighbours_Å": {"Ni1": "N4 2.03, Cl3 2.11, Cl2 2.12"}, "bader_charges_e": {"Ni1": 1.03, "Cl2": -0.61, "Cl3": -0.61, "N4": -1.04}, "moments_muB": {"molecule": 2.0, "Ni1": 1.59, "Cl2": 0.15, "Cl3": 0.15}, "homo_lumo_gap_eV": {"r²SCAN+rVV10": 1.69, "HSE06-D3(BJ)": 3.78}, "positions_Å": "Ni1 7.07 8.63 8.42; Cl2 6.33 7.15 9.74; Cl3 6.74 9.73 6.65; N4 9.09 8.51 8.63; C5 9.77 9.68 8.04; C6 9.48 7.29 7.90; C7 9.46 8.39 10.05; H8 9.51 9.77 6.99; H9 10.85 9.57 8.15; H10 9.45 10.58 8.56; H11 8.97 6.43 8.33; H12 9.20 7.39 6.85; H13 10.57 7.14 7.97; H14 10.54 8.29 10.15; H15 8.97 7.51 10.47; H16 9.12 9.27 10.59"}, {"state": "NiCl₂", "formula": "NiCl₂", "bonded_neighbours_Å": {"Ni1": "Cl3 2.04, Cl2 2.04"}, "bader_charges_e": {"Ni1": 0.99, "Cl3": -0.49}, "moments_muB": {"molecule": 2.0, "Ni1": 1.55, "Cl2": 0.22, "Cl3": 0.22}}]}, "run_times": ["r²SCAN+rVV10 relaxation in our DFT code, with the learned potential PET-MAD choosing the steps, 9 runs (72 to 88 atoms): 136 to 1,307 s each on 16 vCPUs (AMD EPYC, Intel Xeon, Intel Xeon 6975P-C).", "r²SCAN+rVV10 single point in our DFT code, with a search for lower electronic states, 9 runs (72 to 88 atoms): 109 to 458 s each on 16 vCPUs (AMD EPYC, AMD EPYC 9755, Intel Xeon, Intel Xeon 6975P-C).", "search for low forms with the learned potential PET-MAD and D3(BJ), 5 runs (72 to 88 atoms): 688 to 2,136 s each on 16 vCPUs (AMD EPYC, Intel Xeon).", "search for low forms with the learned potential PET-MAD and D3(BJ) (75 atoms): 799 s on 32 vCPUs (AMD EPYC).", "rev-vdW-DF2 single point in our DFT code, with a search for lower electronic states, 3 runs (72 to 88 atoms): 93 to 314 s each on 16 vCPUs (AMD EPYC, AMD EPYC 9755, Intel Xeon 6975P-C).", "RPBE single point in our DFT code, with a search for lower electronic states, 3 runs (72 to 88 atoms): 63 to 190 s each on 16 vCPUs (AMD EPYC, AMD EPYC 9755, Intel Xeon 6975P-C).", "HSE06-D3(BJ) single point in our DFT code, with a search for lower electronic states, 2 runs (75 to 88 atoms): 23 to 34 s each on one H100.", "ωB97M-V single point in our DFT code, with a search for lower electronic states, 2 runs (75 to 88 atoms): 65 to 94 s each on one H100.", "anneals by molecular dynamics, and relaxations with a learned potential, and not DFT, 3 runs (72 to 88 atoms): 59 to 115 s each on one shared H100.", "search for a molecule's low forms with the learned potential OrbMol-v2, 3 runs (3 to 16 atoms): 15 to 71 s each on 8 vCPUs (AMD EPYC).", "r²SCAN+rVV10 relaxation of a molecule in our DFT code, with the learned potential OrbMol-v2 choosing the steps, 4 runs (3 to 16 atoms): 27 to 193 s each on 16 vCPUs (AMD EPYC, Intel Xeon).", "r²SCAN+rVV10 single point of a molecule in our DFT code, with a search for lower electronic states, 3 runs (3 to 16 atoms): 40 to 594 s each on 8 vCPUs (AMD EPYC, Intel Xeon).", "rev-vdW-DF2 single point of a molecule in our DFT code, with a search for lower electronic states, 2 runs (3 to 13 atoms): 22 to 54 s each on 8 vCPUs (AMD EPYC).", "RPBE single point of a molecule in our DFT code, with a search for lower electronic states, 2 runs (3 to 13 atoms): 11 to 25 s each on 8 vCPUs (AMD EPYC).", "HSE06-D3(BJ) single point of a molecule in our DFT code, with a search for lower electronic states (13 atoms): 30 s on 8 vCPUs (AMD EPYC).", "ωB97M-V single point of a molecule in our DFT code, with a search for lower electronic states (13 atoms): 89 s on 8 vCPUs (AMD EPYC).", "HSE06-D3(BJ) single point in our DFT code, with a search for lower electronic states (72 atoms): 20 s on one H200.", "ωB97M-V single point in our DFT code, with a search for lower electronic states (72 atoms): 67 s on one H200.", "r²SCAN+rVV10 single point of a molecule in our DFT code, with a search for lower electronic states (16 atoms): 184 s on 16 vCPUs (AMD EPYC).", "rev-vdW-DF2 single point of a molecule in our DFT code, with a search for lower electronic states (16 atoms): 61 s on 16 vCPUs (AMD EPYC).", "RPBE single point of a molecule in our DFT code, with a search for lower electronic states (16 atoms): 65 s on 16 vCPUs (Intel Xeon).", "HSE06-D3(BJ) single point of a molecule in our DFT code, with a search for lower electronic states (16 atoms): 113 s on 16 vCPUs (AMD EPYC).", "ωB97M-V single point of a molecule in our DFT code, with a search for lower electronic states (16 atoms): 361 s on 16 vCPUs (AMD EPYC).", "HSE06-D3(BJ) single point of a molecule in our DFT code, with a search for lower electronic states (3 atoms): 13 s on one H200.", "ωB97M-V single point of a molecule in our DFT code, with a search for lower electronic states (3 atoms): 22 s on one H200.", "r²SCAN+rVV10 single point of the bulk crystal in our DFT code, with a search for lower electronic states (3 atoms): 4 s on 16 vCPUs (AMD EPYC).", "rev-vdW-DF2 single point of the bulk crystal in our DFT code, with a search for lower electronic states (3 atoms): 5 s on 16 vCPUs (AMD EPYC).", "RPBE single point of the bulk crystal in our DFT code, with a search for lower electronic states (3 atoms): 4 s on 16 vCPUs (AMD EPYC).", "HSE06-D3(BJ) single point of the bulk crystal in our DFT code, with a search for lower electronic states (3 atoms): 46 s on 16 vCPUs (AMD EPYC).", "ωB97M-V single point of the bulk crystal in our DFT code, with a search for lower electronic states (3 atoms): 14 s on one H200."]}